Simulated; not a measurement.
{"formula": "SmAuGe", "space_group": "P6_3mc", "property": "Mössbauer parameters", "of": {"nucleus": "197Au"}, "method": {"name": "r²SCAN", "program": "our DFT code", "known_error": "Those of linear gold(I) were 11 to 38% too small, and those of square-planar gold(III) up to 1.9 mm/s off, most of all where the measured one is near zero."}, "notes": ["Spin–orbit coupling is left out, which can move the gradients at and beside Au. In our tests it moved some heavy elements' by next to nothing, and Bi's in Bi₂Se₃ by over half.", "The line was fitted to shifts from −1.47 to +2.45 mm/s, so one outside that range may be further off.", "The remaining notes are on the crystal's structure and ground state.", "Sm is calculated as trivalent, with its 4f electrons held in the core, so their moment and levels are left out. Its PAW file is pslibrary's, regenerated with an added f projector that was set by agreement with VASP.", "The ground state's values with spin–orbit coupling are our DFT code's without it, plus the changes that VASP finds in r²SCAN, since our DFT code can't add it with our PAW files that hold 4f electrons in the core."], "caution": "The crystal's structure or ground state is in some doubt; see the notes after the results.", "values": {"sites": {"Au": {"isomer_shift_mm_per_s": null, "quadrupole_splitting_mm_per_s": 3.35, "Vzz_1e21_V_per_m2": 31.6, "asymmetry": 0, "Vzz_axis": "along c"}}}, "structure": {"cell": {"a": 4.435, "c": 7.713}, "sites": [["Sm", "2a", 0, 0, 0], ["Au", "2b", "1/3", "2/3", 0.2269], ["Ge", "2b", "1/3", "2/3", 0.7843]], "relaxed_in": "r²SCAN", "starting_structure": "a calculated one from the Materials Project"}, "ground_state": {"method": "r²SCAN", "program": "our DFT code", "energy_above_hull_meV_per_atom": 0, "magnetic_order_without_4f_moments": "none"}, "notes_on_the_results": {"notes": ["The parameters are for atoms at rest. Velocities are for the γ ray of 77.3 keV. The splitting has the sign of eQVzz, for the ground level's tabulated quadrupole moment Q of +547 mb (Stone, IAEA, INDC(NDS)-0833, 2021).", "At Au the isomer shift comes out as +3.73 mm/s.", "By Löwdin's projections in our DFT code, Au's d orbitals hold 9.56 electrons, and dxy + dx²−y² − (dxz + dyz)/2 − dz² is −0.07, with z along the axis of Vzz. These counts move charge from anions to cations, so they compare only between sites with like neighbours, and to about 0.03 electron. A positive imbalance makes Vzz more positive, but uneven p orbitals, which aren't counted, often outweigh it.", "The isomer shift is against a source in Pt, from the density at the nucleus by a straight line that is fitted to the measured shifts of 12 sites. It misses those by nearly a fifth of their range, so the shift isn't given as a value. Any hyperfine field from the 4f moments of Sm is left out.", "The remaining notes are on the crystal's structure and ground state.", "Learned potentials relaxed some other structures of this formula and put them higher, and DFT didn't calculate them, so one may still be lower."]}, "run_times": {"this_property": ["Our DFT code, r²SCAN single point with electric field gradients (6 atoms, 3,971 k-points): 85 s on 4 vCPUs (Intel Xeon).", "Our DFT code, r²SCAN single point with electric field gradients on a coarser k-mesh as a check (6 atoms, 1,764 k-points): 36 s on 4 vCPUs (Intel Xeon).", "Our DFT code, r²SCAN single point (6 atoms, 847 k-points): 19 s on 4 vCPUs (AMD EPYC).", "Together these used 9.3 vCPU-minutes."]}}